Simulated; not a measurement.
{"formula": "W2P3", "space_group": "C2/m", "property": "relaxed structure and formation energy", "method": {"name": "r²SCAN", "program": "our DFT code", "known_error": "On compounds other than oxides and halides in our tests, it missed measured formation enthalpies by 0.06 eV per atom and volumes by 1.6% on average. Its competing phases and elements may have used any of our builds. Put on one zero, their energies agreed within 0.13 meV per atom in nine of ten, but about one magnetic run in fifty ended in another state."}, "notes": ["A learned potential took the relaxation's first steps, and DFT finished it. No distortion of lower symmetry was looked for, except any that an order of spins or orbitals brings, so the crystal may be unstable against one.", "The values with spin–orbit coupling rest on a further run, with no atom moved. All the others leave it out. In our tests on six compounds, our DFT code and VASP differed by 0.01 eV per atom on average in the coupling's effect on the formation energy.", "The hull is built from a list of measured and predicted phases of these elements, in the same method. Most of those were relaxed by a learned potential and then loosely by DFT, which in a few left the potential's cell as it was.", "In our tests the cohesive energies of 22 transition metals missed by 0.4 eV per atom on average, and a compound carries its elements' errors in proportion.", "The states at the Fermi level are averaged over about 0.1 eV.", "A label such as W1 counts that element's sites, in the structure's order.", "The formation energy is relative to bcc W and black P (measured enthalpies usually start from red P or else from white P, which lies higher).", "Our list of phases has no other structure of this formula, so none was compared."], "structure": {"cell": {"a": 12.721, "b": 3.218, "c": 9.255, "beta": 124.77}, "sites": [["W", "4i", 0.146, 0, 0.3628], ["W", "4i", 0.2497, 0, 0.132], ["P", "4i", 0.0903, 0, 0.8171], ["P", "4i", 0.375, 0, 0.459], ["P", "4i", 0.4011, 0, 0.8767]], "relaxed_in": "r²SCAN", "before_relaxation": {"source": "a calculated one from the Alexandria database", "space_group": "C2/m", "cell": {"a": 12.797, "b": 3.204, "c": 9.299, "beta": 124.65}, "sites": [["W", "4i", 0.1455, 0, 0.3613], ["W", "4i", 0.25, 0, 0.1326], ["P", "4i", 0.0891, 0, 0.8168], ["P", "4i", 0.3753, 0, 0.458], ["P", "4i", 0.4017, 0, 0.8777]]}}, "values": {"formation_energy_eV_per_atom": -0.399, "energy_above_hull_meV_per_atom": 24, "cohesive_energy_eV_per_atom": 5.62, "band_gap_eV": 0.0, "states_at_fermi_level_per_eV_per_atom": 0.3, "unenhanced_sommerfeld_coefficient_mJ_per_K2_per_mol_of_atoms": 0.71, "density_g_per_cm3": 9.83, "volume_Å3_per_atom": 15.56, "magnetic_order": "none", "formation_energy_with_spin_orbit_eV_per_atom": -0.377, "band_gap_with_spin_orbit_eV": 0.0, "states_at_fermi_level_with_spin_orbit_per_eV_per_atom": 0.32, "dimensions_of_bonding": 3, "is_polar": false, "nearest_neighbours_Å": {"P–P": 2.23, "W–P": 2.42}, "neighbours": {"W1": "6 P at 2.43 to 2.52 Å and 5 W (2 at 2.89, 1 at 3.08 and 2 at 3.22 Å) [WP₆ octahedron, angles 79 to 108°]", "W2": "6 P (3 at 2.42, 2 at 2.47 and 1 at 2.49 Å) and 5 W (2 at 2.93, 1 at 3.08 and 2 at 3.22 Å) [WP₆ octahedron, angles 81 to 106°]", "P1": "4 W (3 at 2.42 and 1 at 2.47 Å)", "P2": "4 W (2 at 2.43, 1 at 2.49 and 1 at 2.51 Å) and 1 P at 2.82 Å", "P3": "1 P at 2.23 Å and 4 W (2 at 2.47 and 2 at 2.52 Å)"}, "lowest_mixture_of_other_formulas": [{"formula": "WP2", "space_group": "P-6m2", "share_of_atoms": 0.6, "formation_energy_eV_per_atom": -0.421, "structure_is_from": "our own calculations"}, {"formula": "WP", "space_group": "P-6m2", "share_of_atoms": 0.4, "formation_energy_eV_per_atom": -0.426, "structure_is_by_analogy": true}], "energy_above_that_mixture_meV_per_atom": 24}, "notes_on_the_results": {"notes": ["Through its 6 P, each W shares a face with 1 W, edges with 4 W, and corners with 7 W (W–P–W 126 to 134°).", "The relaxed crystal is itself among the listed phases, one built by analogy with a form of W₂As₃.", "No lower state came from starting with parallel spins."]}, "run_times": {"relaxation_and_ground_state": ["The learned potential PET-MAD, first guess at the structure, which DFT may not use (10 atoms): 16 s on 4 vCPUs (AMD EPYC).", "Our DFT code, r²SCAN single point, 2 runs (10 atoms): 10 s (216 k-points, light settings) and 16 s (81 k-points, spin-polarised) on 4 vCPUs.", "Our DFT code, r²SCAN single point, 3 runs (10 atoms): from 7 s (216 k-points, spin-polarised, light settings) to 8 s (640 k-points) on 16 vCPUs (AMD EPYC), summing to 22 s.", "Our DFT code, r²SCAN relaxation (10 atoms, 240 k-points, 10 steps): 15 s on 16 vCPUs (AMD EPYC).", "Our DFT code, r²SCAN single point with band energies (10 atoms, 300 k-points, bands at 404 k-points): 13 s on 16 vCPUs (AMD EPYC).", "Our DFT code, r²SCAN single point with density of states (10 atoms, 135 k-points, 1,080-point k-mesh for the density of states): 9 s on 16 vCPUs (AMD EPYC).", "Our DFT code, r²SCAN+SOC single point with density of states (10 atoms, 135 k-points, 1,080-point k-mesh for the density of states): 25 s on 16 vCPUs (AMD EPYC).", "Together these used 25 vCPU-minutes."]}}